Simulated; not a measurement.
{"formula": "Sc2Mg3In", "space_group": "Fmmm", "property": "plasma frequency and Fermi velocity", "method": {"name": "r²SCAN", "program": "The DFT code and BoltzTraP2 26.3.1", "known_error": "In our tests on 28 metals, its plasma frequencies missed the measured ones by 13% in the median and were mostly too high, most of all in the magnets Fe and FeSn, at 1.7 and 2.6 times the measured."}, "notes": ["BoltzTraP2 interpolated the bands from 342 irreducible k-points. The sums over the Fermi surface are at 300 K, without spin–orbit coupling. The plasma frequency is Drude's, unscreened. All electrons are taken to have one mean free path λ, which isn't calculated. Correlations that make electrons heavier are left out.", "These are the figures of the magnetic order that is given, and can change much with that order."], "caution": "The crystal's structure or ground state is in some doubt; see the notes after the results.", "values": {"plasma_frequency_eV": 3.73, "rms_fermi_velocity_1e5_m_per_s": 4.24, "resistivity_times_mean_free_path_1e-16_ohm_m2": 16.2, "lowest_plasma_frequency_eV": 2.82, "highest_plasma_frequency_eV": 4.9, "resistivity_times_mean_free_path_along_best_axis_1e-16_ohm_m2": 10.4, "resistivity_times_mean_free_path_along_worst_axis_1e-16_ohm_m2": 24.0, "spin_polarisation_of_current_percent": -16}, "structure": {"cell": {"a": 6.458, "b": 9.914, "c": 17.114}, "sites": [["Sc", "8f", 0.25, 0.25, 0.25], ["Sc", "8g", 0.2477, 0, 0], ["Mg", "8i", 0, 0, 0.3328], ["Mg", "16m", 0, 0.2489, 0.0829], ["In", "8i", 0, 0, 0.1654]], "relaxed_in": "r²SCAN", "starting_structure": "a calculated one from the Alexandria database"}, "ground_state": {"method": "r²SCAN", "program": "dft", "energy_above_hull_meV_per_atom": 58, "magnetic_order": "ferromagnetic", "kind_of_order_is_decided_in_this_method": false}, "notes_on_the_results": {"notes": ["The plasma frequency is 4.90 eV along a, 3.13 along b and 2.82 along c, with a root mean square of 3.73.", "The resistivity times λ is 10.4 × 10⁻¹⁶ Ω m² along a, 21.1 along b and 24.0 along c, with a harmonic mean of 16.2.", "The mean plasma frequency is 2.42 eV for the majority spin and 2.84 eV for the minority spin, which add in squares. In these sums the two spins have 0.36 and 0.31 states per eV and atom, with root-mean-square velocities of 3.74 and 4.75 × 10⁵ m/s. With one relaxation time, the current's spin polarisation is 16%, in favour of the minority spin.", "The remaining notes are on the crystal's structure and ground state.", "The magnetic order is undecided, since the lowest states are too close to rank with confidence. DFT often gives a metal weak moments that the real one lacks, so this one's may not be real."]}, "run_times": {"this_property": ["r²SCAN single point with band energies, 5 runs (12 atoms, 384 k-points, spin-polarised): from 30 s (bands at 56 k-points) to 58 s (bands at 320 k-points) on 16 vCPUs (AMD EPYC), summing to 3.8 min.", "BoltzTraP2, band interpolation and Boltzmann transport, 3 runs (12 atoms): from 6 s (15 bands, 56 irreducible k-points) to 7 s (16 bands, 342 irreducible k-points) on 4 vCPUs (AMD EPYC), summing to 20 s.", "Together these used 61 vCPU-minutes."]}}